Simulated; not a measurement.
{"formula": "YB4", "space_group": "P4/mbm", "property": "relaxed structure and ground state", "method": {"name": "RPBE", "program": "dft", "in_general": "The crystal is relaxed with density functional theory in a plane-wave PAW code, using RPBE, a GGA functional, with spin. DFT starts from a learned potential's guess (PET-MAD or PET-OMat) where that lies near the starting structure, and from the starting structure too where the guess goes far. A few collinear magnetic orders are tried wherever a moment survives, and the relaxation keeps the starting symmetry unless such an order lowers it. All this is at 0 K, for perfectly ordered crystals, without zero-point energy, spin–orbit coupling, a Hubbard U or long-range dispersion forces."}, "structure": {"cell": {"a": 7.148, "c": 4.049}, "sites": [["Y", "4g", 0.182, 0.682, 0], ["B", "4e", 0, 0, 0.203], ["B", "4h", 0.413, 0.913, 0.5], ["B", "8j", 0.0385, 0.1762, 0.5]], "relaxed_in": "RPBE", "starting_structure": "a calculated one from the Materials Project", "before_relaxation": {"space_group": "P4/mbm", "cell": {"a": 7.104, "c": 4.019}, "sites": [["Y", "4g", 0.1823, 0.6823, 0], ["B", "4e", 0, 0, 0.203], ["B", "4h", 0.4128, 0.9128, 0.5], ["B", "8j", 0.0383, 0.1758, 0.5]]}}, "values": {"volume_Å3_per_atom": 10.34, "density_g_per_cm3": 4.24, "formation_energy_eV_per_atom": -0.585, "band_gap_eV": 0.0, "magnetic_order": "none"}, "notes_on_the_results": {"notes": ["Relaxed YB₄: space group P4/mbm, 20 atoms in the primitive cell, 10.34 Å³ per atom, 4.24 g/cm³", "Neighbours: Y has 18 B at 2.74 to 3.09 Å and 5 Y (1 at 3.68 and 4 at 3.70 Å). B1 has 5 B (1 at 1.64 and 4 at 1.76 Å) and 4 Y at 2.74 Å. B2 has 3 B (2 at 1.73 and 1 at 1.76 Å) and 6 Y (4 at 2.87 and 2 at 3.09 Å). B3 has 5 B (1 at 1.73, 2 at 1.76 and 2 at 1.82 Å) and 4 Y (2 at 2.76 and 2 at 2.84 Å).", "Formation energy: −0.585 eV per atom, from hcp Y (space group P6_3/mmc) and α-rhombohedral B (space group R-3m).", "Magnetism: no moments survive from a start with parallel spins.", "Band gap (RPBE): none, so it is a metal. Its electrons could fill whole bands, but these overlap the next by at least 0.73 eV. The density of states at the Fermi level, averaged over about 0.1 eV, is 0.10 per eV per atom."]}, "run_times": {"this_calculation": ["RPBE single point, 4 runs (20 atoms): from 5 s (48 k-points, spin-polarised) to 13 s (160 k-points, spin-polarised, light settings) on 4 vCPUs, summing to 35 s.", "RPBE relaxation (20 atoms, 180 k-points, 6 steps): 4 s on 16 vCPUs (AMD EPYC).", "RPBE single point with band energies (20 atoms, 216 k-points, bands at 128 k-points): 12 s on 16 vCPUs (Intel Xeon).", "Together these used 6.6 vCPU-minutes."]}}